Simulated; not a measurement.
{"material": "amorphous SiO₂/largely crystalline HfO₂ with an oxide layer of Po", "family": "dipole layers between amorphous silica and largely crystalline hafnia", "design": {"dopant": "Po", "codopant": null, "share": 50}, "added_cations_1e14_per_cm2": {"Po": 7.26}, "method": "Learned potentials made this structure. NEP89 quenched the two films, and PET-MAD relaxed them, and then, with every mass set to 25 u, melted the middle of the stack at 5000 K, held it at 3200 K for 4.5 ps, cooled it to 1400 K in 9 ps and then to 100 K, and relaxed it. r²SCAN at 500 eV (PAW, Γ point, dipole correction) then relaxed it for up to 12 steps, towards 0.12 eV/Å. Atoms tagged 0 stayed where the potentials put them, and those tagged 2 moved as one body. The undoped stacks' and crystalline oxides' values were calculated beforehand in the DFT code, with the same PAW files. A threshold shift is the vacuum step of a blank, which is the same stack with a layer of HfO₂, less this stack's.", "check_against_measurements": "This method missed its check: for six elements, differences between mean shifts were 0.32 V off, where 0.25 was allowed and predicting no change gives 0.44. That supports a large change's direction, and not its size. The other quantities are unchecked. No measured shift was compared for Po.", "limits": "There is no silicon channel, gate metal or fixed charge, and the layer was put at the interface by hand. The potentials have no explicit long-range electrostatics. PET-MAD's energies favour large dipoles more than r²SCAN's do, so it probably exaggerates differences between layers. The slab's free faces can set its gap. The melt's height is fixed by an assumed volume for each oxide, which the added thickness mostly repeats.", "note": "This is one small glass. Its step scatters from glass to glass by 0.6 to 1.2 V, depending on the layer, so only the mean of many is a prediction. A state's shares are as the DFT code divides it among the atoms, and another division would give other shares.", "zero_of_the_shifts": "The blank only adds HfO₂ to HfO₂, which should shift nothing, yet its vacuum step lies 0.26 ± 0.05 V from that of the stack with no layer, for an unknown cause. So the zero of these shifts is unsure by about that much, and those from the blank were mostly more negative than the measured ones.", "threshold_shift_of_all_cells_V": {"mean": -0.785, "standard_error": 0.059, "cells": 126, "mean_from_the_stack_with_no_layer": -0.517}, "r2SCAN": {"vacuum_step_hafnia_less_silica_eV": -0.513, "slab_gap_eV": 1.643, "highest_filled_state_shares": {"O": 0.42, "Si": 0.0, "Hf": 0.01, "Po": 0.56}, "lowest_empty_state_shares": {"O": 0.47, "Si": 0.02, "Hf": 0.0, "Po": 0.51}, "threshold_shift_V": -1.41, "largest_force_left_eV_per_angstrom": 0.79, "dopants": {"Po": {"effective_coordination_number": 3.78, "oxygen_bond_angstrom": 2.122, "share_of_its_oxygens_on_Si": 0.23, "share_of_its_oxygens_on_Hf": 0.45}}, "Si_O_Si_bridges": 45, "oxygens_on_one_Si": 6, "O_O_bonds": 1}, "structure_from_the_learned_potentials": {"cell_angstrom": [10.5, 10.5, 30.0], "elements": "O O O O O Si O Si O O O O Si O Si O Si O Si O O O O Si O Si Si Si O Si O O O Si O Si Si O Si Si O O Si O O Si O Si O O O O O O O Si Si O O O O Si O O O O O O Si O O Si O O O O Hf O Hf Hf Hf Hf O O O O O O O Hf O O O O O O Hf O Hf Hf O O O O O O Hf O O O O Hf O Hf O O O Hf O Hf O O O O Hf O O O O O Hf Hf Hf O O Hf Hf O O Hf O Hf Hf Hf O O O O Po Po O Po Po O Po O O Po O O Po O Po O O O O O", "tags": "111010001010100110011111111010010001111111010010001100111010000001000010112111222221212221211121221211112122112121212222221122122212111112112112111111111111111111111111", "positions_angstrom": [[4.665, 2.485, 10.381], [2.392, 7.729, 10.158], [5.74, 6.496, 11.956], [7.817, 4.798, 8.206], [0.286, 4.33, 12.351], [1.522, 1.25, 6.455], [5.402, 3.393, 7.949], [4.64, 0.647, 6.586], [9.412, 9.329, 13.248], [2.52, 8.545, 5.635], [3.888, 4.764, 9.969], [1.077, 5.396, 6.936], [5.489, 1.333, 9.592], [9.558, 6.74, 8.167], [8.636, 4.002, 7.05], [9.458, 0.993, 9.486], [2.621, 7.904, 11.773], [3.071, 0.876, 6.341], [10.462, 2.067, 8.809], [3.825, 8.989, 12.064], [3.098, 6.505, 12.446], [7.353, 6.619, 9.767], [8.538, 2.844, 11.292], [9.653, 5.411, 11.993], [0.449, 1.733, 12.612], [0.061, 8.16, 13.363], [4.502, 9.503, 10.693], [1.106, 8.886, 6.353], [8.172, 5.18, 12.688], [4.436, 5.568, 5.954], [0.708, 10.421, 5.893], [0.57, 2.856, 10.095], [4.964, 9.688, 5.953], [10.241, 6.297, 6.748], [1.336, 2.779, 5.85], [7.952, 9.548, 12.559], [4.561, 5.929, 12.917], [0.44, 7.947, 14.92], [3.872, 3.655, 11.162], [8.284, 1.437, 10.486], [0.563, 2.63, 18.701], [9.548, 5.403, 10.383], [2.011, 4.146, 6.482], [1.341, 8.568, 12.482], [1.316, 8.785, 7.979], [4.153, 4.334, 8.434], [2.506, 3.089, 11.741], [5.995, 3.208, 6.425], [0.04, 7.7, 5.97], [4.352, 5.691, 7.575], [10.022, 6.81, 12.679], [7.775, 8.048, 15.421], [7.597, 3.036, 6.319], [9.241, 5.176, 6.081], [3.267, 10.024, 9.73], [0.897, 2.981, 11.677], [6.491, 7.393, 10.855], [9.753, 3.099, 7.791], [7.556, 8.316, 11.652], [5.626, 4.54, 5.56], [3.855, 8.33, 7.874], [4.02, 8.399, 6.244], [4.667, 7.1, 5.508], [5.421, 1.825, 5.821], [1.115, 1.322, 8.0], [5.379, 8.282, 10.095], [2.792, 3.655, 7.835], [5.012, 0.698, 8.171], [2.661, 8.774, 8.897], [3.067, 4.83, 5.44], [4.604, 4.313, 12.469], [8.626, 5.834, 9.136], [5.842, 0.164, 20.827], [3.992, 0.136, 19.032], [2.298, 1.877, 24.558], [0.628, 5.335, 18.88], [4.086, 9.245, 20.426], [7.578, 7.878, 18.792], [7.548, 8.274, 24.131], [2.296, 5.688, 23.036], [0.547, 8.276, 24.134], [0.548, 3.024, 24.134], [7.548, 6.801, 22.744], [9.245, 0.169, 20.817], [0.547, 9.526, 22.549], [5.428, 1.072, 16.95], [0.548, 1.553, 22.744], [5.798, 7.129, 24.558], [0.548, 4.276, 22.551], [5.874, 6.576, 19.226], [9.295, 9.568, 24.505], [7.525, 0.059, 18.808], [2.265, 5.407, 20.871], [2.245, 2.861, 20.709], [9.296, 1.877, 24.557], [9.354, 2.836, 20.614], [4.048, 8.274, 24.135], [7.546, 1.552, 22.743], [5.724, 1.452, 19.156], [5.797, 5.688, 23.036], [9.188, 6.222, 17.083], [0.543, 7.852, 18.762], [5.814, 5.377, 20.918], [9.31, 8.12, 20.623], [2.297, 7.128, 24.56], [0.554, 0.096, 18.928], [5.796, 0.439, 23.033], [9.297, 7.127, 24.559], [8.21, 2.982, 14.415], [5.783, 8.102, 20.61], [4.045, 4.274, 22.552], [0.565, 9.195, 20.4], [7.547, 9.525, 22.548], [2.293, 6.575, 19.094], [4.045, 9.524, 22.55], [2.28, 1.432, 17.168], [2.295, 9.569, 24.508], [2.296, 0.439, 23.034], [0.548, 6.802, 22.745], [9.297, 0.44, 23.032], [5.797, 1.878, 24.558], [5.796, 4.32, 24.51], [5.786, 2.873, 20.637], [9.359, 5.392, 20.851], [7.547, 3.024, 24.134], [4.047, 1.552, 22.745], [7.551, 5.346, 19.028], [4.047, 6.801, 22.747], [7.545, 4.275, 22.551], [2.294, 4.319, 24.511], [7.553, 3.945, 20.436], [9.297, 5.688, 23.035], [7.556, 9.227, 20.401], [2.553, 6.425, 16.94], [4.227, 7.881, 18.505], [2.319, 1.369, 19.338], [4.039, 4.015, 20.458], [9.297, 4.318, 24.507], [2.265, 0.094, 20.93], [9.287, 1.403, 19.193], [5.798, 9.57, 24.507], [0.558, 4.037, 20.431], [9.31, 6.619, 19.139], [4.047, 3.024, 24.135], [7.044, 1.721, 9.498], [1.097, 0.273, 15.032], [5.951, 6.361, 17.069], [7.559, 2.528, 18.848], [1.712, 3.468, 16.761], [9.931, 1.414, 14.422], [2.88, 9.361, 16.331], [4.145, 7.471, 16.346], [7.209, 3.403, 12.791], [6.718, 9.754, 13.64], [7.333, 9.819, 16.581], [7.223, 0.246, 14.604], [8.092, 0.399, 11.694], [0.777, 9.311, 16.471], [4.86, 6.14, 14.468], [5.497, 0.233, 10.801], [7.646, 6.101, 15.875], [0.164, 3.016, 15.556], [3.76, 0.986, 15.754], [9.199, 0.152, 16.591], [3.263, 2.994, 15.425], [2.387, 8.101, 20.47], [4.071, 5.423, 19.039], [3.988, 2.633, 18.905]]}, "structure_after_r2SCAN": {"cell_angstrom": [10.5, 10.5, 30.0], "elements": "O O O O O Si O Si O O O O Si O Si O Si O Si O O O O Si O Si Si Si O Si O O O Si O Si Si O Si Si O O Si O O Si O Si O O O O O O O Si Si O O O O Si O O O O O O Si O O Si O O O O Hf O Hf Hf Hf Hf O O O O O O O Hf O O O O O O Hf O Hf Hf O O O O O O Hf O O O O Hf O Hf O O O Hf O Hf O O O O Hf O O O O O Hf Hf Hf O O Hf Hf O O Hf O Hf Hf Hf O O O O Po Po O Po Po O Po O O Po O O Po O Po O O O O O", "tags": "111010001010100110011111111010010001111111010010001100111010000001000010112111222221212221211121221211112122112121212222221122122212111112112112111111111111111111111111", "positions_angstrom": [[4.407, 2.5, 10.131], [2.488, 7.636, 10.08], [5.782, 6.487, 11.757], [7.817, 4.798, 8.206], [0.14, 4.189, 12.364], [1.522, 1.25, 6.455], [5.402, 3.393, 7.949], [4.64, 0.647, 6.586], [9.499, 9.196, 13.211], [2.52, 8.545, 5.635], [3.906, 4.851, 9.939], [1.077, 5.396, 6.936], [5.384, 1.335, 9.613], [9.558, 6.74, 8.167], [8.636, 4.002, 7.05], [9.416, 0.994, 9.418], [2.637, 7.699, 11.708], [3.071, 0.876, 6.341], [10.462, 2.067, 8.809], [3.719, 8.892, 12.07], [3.236, 6.344, 12.373], [7.3, 6.691, 9.527], [8.518, 2.596, 11.425], [9.477, 5.256, 12.094], [0.661, 1.622, 12.542], [0.052, 7.935, 13.402], [4.444, 9.545, 10.79], [1.106, 8.886, 6.353], [8.004, 4.846, 12.724], [4.436, 5.568, 5.954], [0.708, 10.421, 5.893], [0.555, 2.845, 10.091], [4.964, 9.688, 5.953], [10.241, 6.297, 6.748], [1.336, 2.779, 5.85], [8.066, 9.316, 12.459], [4.736, 5.786, 12.748], [0.648, 7.892, 14.881], [3.86, 3.687, 11.071], [8.243, 1.303, 10.468], [1.47, 2.105, 18.458], [9.391, 5.43, 10.484], [2.011, 4.146, 6.482], [1.214, 8.105, 12.296], [1.316, 8.785, 7.979], [4.153, 4.334, 8.434], [2.477, 3.308, 11.72], [5.995, 3.208, 6.425], [0.04, 7.7, 5.97], [4.352, 5.691, 7.575], [9.817, 6.553, 12.985], [8.273, 7.544, 15.182], [7.597, 3.036, 6.319], [9.241, 5.176, 6.081], [3.231, 10.011, 9.757], [0.912, 2.939, 11.678], [6.57, 7.416, 10.733], [9.753, 3.099, 7.791], [7.837, 8.03, 11.547], [5.626, 4.54, 5.56], [3.855, 8.33, 7.874], [4.02, 8.399, 6.244], [4.667, 7.1, 5.508], [5.421, 1.825, 5.821], [1.115, 1.322, 8.0], [5.521, 8.508, 10.17], [2.792, 3.655, 7.835], [5.012, 0.698, 8.171], [2.661, 8.774, 8.897], [3.067, 4.83, 5.44], [4.816, 4.183, 12.281], [8.626, 5.834, 9.136], [6.628, -0.42, 20.547], [4.79, -0.419, 18.727], [3.087, 1.266, 24.267], [1.423, 4.756, 18.585], [4.857, 8.664, 20.132], [8.346, 7.25, 18.574], [8.336, 7.664, 23.84], [3.085, 5.077, 22.744], [1.336, 7.665, 23.842], [1.336, 2.413, 23.842], [8.336, 6.19, 22.452], [10.001, -0.418, 20.416], [1.335, 8.915, 22.258], [6.214, 0.783, 16.727], [1.337, 0.942, 22.452], [6.587, 6.518, 24.266], [1.337, 3.665, 22.259], [6.645, 5.995, 18.961], [10.084, 8.958, 24.213], [8.159, -0.587, 18.418], [3.057, 4.831, 20.584], [3.053, 2.276, 20.492], [10.085, 1.266, 24.266], [10.169, 2.268, 20.242], [4.837, 7.663, 23.843], [8.335, 0.941, 22.452], [6.498, 0.888, 18.887], [6.585, 5.077, 22.744], [9.914, 5.783, 16.803], [1.316, 7.294, 18.506], [6.594, 4.786, 20.626], [10.086, 7.534, 20.357], [3.086, 6.517, 24.268], [1.443, -0.485, 18.677], [6.585, -0.172, 22.741], [10.086, 6.516, 24.267], [8.589, 2.74, 14.472], [6.556, 7.521, 20.348], [4.834, 3.663, 22.261], [1.334, 8.609, 20.136], [8.335, 8.914, 22.256], [3.06, 6.046, 18.845], [4.834, 8.913, 22.259], [3.07, 0.934, 16.852], [3.083, 8.958, 24.216], [3.085, -0.172, 22.742], [1.336, 6.191, 22.453], [10.086, -0.171, 22.741], [6.586, 1.268, 24.267], [6.585, 3.709, 24.218], [6.558, 2.298, 20.336], [10.133, 4.798, 20.558], [8.336, 2.413, 23.842], [4.836, 0.941, 22.453], [8.314, 4.722, 18.713], [4.836, 6.19, 22.456], [8.334, 3.664, 22.259], [3.083, 3.708, 24.219], [8.364, 3.34, 20.133], [10.086, 5.078, 22.743], [8.327, 8.652, 20.097], [3.312, 5.873, 16.692], [4.906, 7.335, 18.355], [3.12, 0.813, 19.08], [4.817, 3.457, 20.176], [10.085, 3.707, 24.215], [3.082, -0.485, 20.654], [10.116, 0.841, 18.724], [6.586, 8.959, 24.215], [1.353, 3.454, 20.144], [10.086, 6.055, 18.859], [4.836, 2.413, 23.843], [6.954, 1.677, 9.579], [1.698, -0.028, 14.65], [6.645, 5.827, 16.809], [8.339, 1.906, 18.572], [2.753, 3.026, 16.622], [10.644, 1.274, 14.608], [3.578, 8.952, 15.994], [4.828, 7.07, 16.151], [7.344, 2.968, 13.042], [6.704, 9.356, 13.387], [7.609, 9.356, 16.265], [6.844, 0.021, 14.292], [8.062, 0.121, 11.529], [1.471, 9.217, 16.314], [5.139, 5.879, 14.277], [5.272, 0.398, 10.966], [8.321, 5.65, 15.679], [1.255, 2.867, 15.265], [4.616, 0.519, 15.469], [10.472, 0.469, 16.697], [4.253, 2.58, 15.26], [3.137, 7.527, 20.263], [4.834, 4.844, 18.737], [4.715, 2.122, 18.593]]}, "run_times": ["melt and quench of 2 cells with the learned potential PET-MAD, 64 runs (168 atoms): 2,073 to 5,626 s each on 4 vCPUs (AMD EPYC, Intel Xeon).", "r²SCAN relaxation, 128 runs (168 atoms): 518 to 2,267 s each on 16 vCPUs (AMD EPYC, Intel Xeon).", "HSE06 single point, 4 runs (168 atoms): 678 to 897 s each on 16 vCPUs (AMD EPYC)."]}